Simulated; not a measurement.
{"formula": "Rb2AcNpO6", "space_group": "Fm-3m", "property": "spin–orbit splittings at the band edges", "method": {"name": "r²SCAN with spin–orbit coupling", "program": "dft", "known_error": "In our tests on 11 semiconductors with no atom heavier than tellurium, r²SCAN's split-off energies were typically 5% under the measured ones (in Carrier and Wei, arXiv:cond-mat/0403409), while its gaps are usually too narrow, and its spin splittings have had only one test against measurement (Sakano et al., arXiv:1205.3005)."}, "notes": ["The bands, and so the gap, were made self-consistent with spin–orbit coupling, with no atom moved.", "The crystal has an inversion, which with time reversal keeps every level twofold, so no band's spins are split.", "The remaining notes are on the crystal's structure and ground state.", "Where empty 5f levels set the gap, that in r²SCAN can be far narrower than a hybrid functional's, and we haven't tested it against measurement.", "With spin–orbit coupling a gap in r²SCAN is usually too narrow, so it needn't be nearer the real one than the gap without."], "caution": "Some of these results are doubtful; see the notes after them.", "values": {"r²SCAN_gap_without_the_coupling_eV": 1.27, "r²SCAN_gap_with_the_coupling_eV": 0.79, "valence_top_at": "Γ", "conduction_bottom_at": "L", "valence_spin_splitting_meV": 0, "valence_spin_splitting_coefficient_α_eV_Å": 0, "conduction_spin_splitting_meV": 0, "conduction_spin_splitting_coefficient_α_eV_Å": 0}, "structure": {"cell": {"a": 8.987}, "sites": [["Rb", "8c", 0.25, 0.25, 0.25], ["Ac", "4a", 0, 0, 0], ["Np", "4b", 0.5, 0.5, 0.5], ["O", "24e", 0.2752, 0, 0]], "relaxed_in": "r²SCAN", "starting_structure": "a calculated one from the Alexandria database"}, "ground_state": {"method": "r²SCAN", "program": "dft", "energy_above_hull_meV_per_atom": 14, "magnetic_order": "none"}, "notes_on_the_results": {"notes": ["Without the coupling, the valence edge at Γ is a threefold level. With it, the second pair of levels there lies under 1 meV lower than the first, and the third 793 meV lower. The closest fit to one threefold level has a split-off energy of 793 meV. That doesn't count as a value, since without the coupling another level lies 387 meV lower, and the coupling here may be strong enough to mingle the two.", "Without the coupling, the conduction edge isn't a threefold level that lies clear of the other bands, so it gets no split-off energy."]}, "run_times": {"this_property": ["r²SCAN+SOC single point with band energies (10 atoms, 4×4×4 k-mesh, with a search for the band edges over many further k-points): 34 s on 16 vCPUs (Intel Xeon)."]}}